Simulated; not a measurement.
{"molecule": "MoOBr4", "what": "How tetrabromooxomolybdenum ionises, takes up an electron and breaks into ions, in the gas", "formula": "Br4MoO", "about": "Each species is calculated as one molecule in vacuum, in its lowest form found. Molecules are chosen to fill series, and some have never been made.", "series": ["The ions of MOBr4, in the gas", "The ions of Mo(O)X4, in the gas", "The ions of MoOBrₙ, in the gas", "Ions by the loss of O from MOBr4, in the gas", "Ions by the loss of O from Mo(O)X4, in the gas", "Ions by the loss of O from MoOBrₙ, in the gas", "Ions by the loss of Br from MOBr4, in the gas", "Ions by the loss of X from Mo(O)X4, in the gas", "Ions by the loss of Br from MoOBrₙ, in the gas"], "method": {"program": "PySCF 2.15.1, with density fitting. Our own code converges most of its orbitals, by direct minimisation, moves the atoms, and does some of its sums in a faster order.", "structures": "Relaxed in ωB97X-D3(BJ) and def2-TZVP (def2-SVP on C and H past 12 atoms), with core potentials beyond Kr, and with diffuse s and p functions for an anion. Differences of its forces gave the harmonic vibrations. Hirshfeld's charges and spins rest on spherical, spin-restricted Hartree–Fock atoms in their ground configurations, with fractional fillings.", "search": "A neutral's shapes, conformers and spins were searched with the learned potential OrbMol-v2, and then with DFT. Each ion was relaxed in its likely spins, first in def2-SVP, from the neutral's structure, from forms that the potential proposed and, with up to 8 atoms, from stretched and bent ones. It's the lowest form that any start reached, even if its bonds changed. Other isomers weren't searched for, and may lie lower.", "energies": "Differences of single points on those structures, with all electrons and scalar relativity (X2C), in x2c-TZVPPall with diffuse s, p and d functions (on H, x2c-TZVPall with a diffuse s). Each electronic state is the lowest found in ωB97X-D3(BJ), and the other methods start from it. Open shells are unrestricted, and so is a singlet where that was found to lower it. The main method is ωB97M-V, whose VV10 term is added after convergence, and B2GP-PLYP is a double hybrid. Each species has the spin that is lowest in ωB97M-V, unless all three other functionals put another lower. PBE0, and r²SCAN more so, tend to spread a hole or an extra electron too widely, which makes such ions too stable. An anion counts only if it holds its electron, in ωB97M-V and at its own structure, since the energy of one that doesn't depends on the basis.", "CCSD(T)": "On BHandHLYP's determinant of the same state, in x2c-QZVPPall with diffuse s to f functions (on H, x2c-TZVPPall with diffuse s and p). The empty orbitals are cut to the natural ones with fillings over about 10⁻⁴, and MP2 adds the rest. The valence is correlated, with the outer core of groups 1 to 12 and the filled d shell of groups 13 and 14. It isn't extrapolated to a complete basis.", "shared_terms": "Every method's value includes the same spin–orbit shift, from two-component X2C with Boettger's screening, in a split-valence basis, with 30% exact and 70% non-collinear Slater exchange, whose spin part is scaled where a transition metal's spin would otherwise change. In tests that scaling itself lowered a state by up to 0.14 eV (2% of an ionisation energy), and which states had it isn't recorded. The shift can also miss much of a degenerate level's lowering, which matters most in small radicals of heavy metals. Adiabatic values and thresholds are for 0 K, with the same unscaled zero-point energies. Vertical ones have none. An affinity is positive where the anion lies below the neutral.", "neutrals_whose_search_was_refined_in_PBE0-D3(BJ)_in_dft": ["MoOBr4", "MoBr4", "MoOBr3"]}, "checks_against_measurements": ["On 24 measured vertical ionisation energies of transition metals' compounds (d⁰ and d¹⁰ halides and oxides, metallocenes and two carbonyls), ωB97M-V is off by a mean of 0.22 eV (2.3%), which passes the limit of 5% that was set beforehand, as do its trends. It had no case like this one, so this counts as unchecked.", "On 23 measured adiabatic ionisation energies of transition metals' compounds (small oxides, carbonyls, Cp compounds and three monofluorides), ωB97M-V is off by a mean of 0.22 eV (2.9%), which passes the limit of 5% that was set beforehand, as do its trends. It had no case like this one, so this counts as unchecked.", "On 36 measured adiabatic electron affinities of transition metals' compounds (mostly oxides and carbonyls, with only two halides), ωB97M-V is off by a mean of 0.20 eV (9.8%), which passes the limit of 12% that was set beforehand, as do its trends. It had no case like this one, so this counts as unchecked.", "On 14 measured vertical detachment energies (two thirds of them of metal halides' closed-shell anions), ωB97M-V is off by a mean of 0.13 eV (2.7%), but that is too few to judge. It gave no value for 1 more. Its mean signed error is -2.0%, and its largest is 0.22 eV. Its differences between related molecules are 17% off, and 5 of the 5 that are clearly not zero have the right sign. The other methods' mean errors are PBE0-D3(BJ) 11.1% on 14, r²SCAN-D4 15.0% on 14, B2GP-PLYP-D3(BJ) 5.4% on 14, CCSD(T) 1.2% on 14.", "On 16 measured thresholds of dissociative ionisation (of halomethanes, three hydrides and three carbonyls), ωB97M-V is off by a mean of 0.25 eV (2.1%), which passes the limit of 3% that was set beforehand, as do its trends. It had no case like this one, so this counts as unchecked.", "Vertical affinities and the other thresholds have no check of their own."], "check_of_the_search": "120 of these molecules, of up to 25 atoms, were drawn at random and calculated again from other starts, with twice the search. Of 63 main-group ones, 59 kept their ionisation energies and adiabatic affinity within 0.05 eV (about 0.5% of an ionisation energy), and in 1 a value changed by over 0.2 eV or only one search found the ion. Of 57 with a transition metal, 54 kept their ionisation energies and adiabatic affinity within 0.05 eV (about 0.5% of an ionisation energy), and in none a value changed by over 0.2 eV or only one search found the ion.", "check_in_a_second_code": "Psi4 1.11 repeated ωB97M-V's single points for 56 small molecules drawn at random, from its own first guess and with no search for the electronic state. Of 99 adiabatic ionisation energies and affinities, 88 agree within 0.02 eV (about 0.2% of an ionisation energy, or 1% of an affinity), and 9 differ by over 0.1 eV. In 8 of those Psi4's total energies are the higher, as they would be if it stopped in a higher state. The median difference is 0.3 meV. ", "doubts": ["Some of these results are doubtful; see the notes after them."], "ionisation": {"vertical_ionisation_energy": {"eV": {"ωB97M-V": 10.02, "PBE0-D3(BJ)": 9.62, "r²SCAN-D4": 9.43, "B2GP-PLYP-D3(BJ)": 9.8, "CCSD(T)": 9.77}, "agreement": "They agree on its sign, and span 0.59 eV (6% of ωB97M-V's).", "of_which_eV": {"spin–orbit": -0.03}}, "adiabatic_ionisation_energy": {"the_ion_is": "rearranged", "eV": {"ωB97M-V": 9.19, "PBE0-D3(BJ)": 9.09, "r²SCAN-D4": 9.12, "B2GP-PLYP-D3(BJ)": 9.09, "CCSD(T)": 9.19}, "agreement": "They agree on its sign, and span 0.10 eV (1% of ωB97M-V's).", "of_which_eV": {"zero-point": 0.01, "spin–orbit": -0.01}}, "the_ion's_relaxation_from_the_neutral's_structure_in_ωB97M-V_eV": -0.86, "the_orbital_that_is_emptied_in_ωB97M-V": {"percent_on": {"Br 4p": 100}, "rms_radius_Å": 2.4, "without_that_electron_it_is_a": "doublet"}, "notes": ["MoOBr4⁺ has 1 new Br–Br contact at a bonding distance (2.70 Å).", "A spectrum is unlikely to show the adiabatic value, since that form is so unlike the neutral, and a barrier may lie between them.", "In the search's def2-SVP, the lowest form with the neutral's bonds is a doublet 0.4 eV higher, which may not be a minimum."]}, "attachment": {"vertical_electron_affinity": {"eV": {"ωB97M-V": 4.54, "PBE0-D3(BJ)": 4.19, "r²SCAN-D4": 3.87, "B2GP-PLYP-D3(BJ)": 3.96, "CCSD(T)": 4.26}, "agreement": "They agree on its sign, and span 0.67 eV (15% of ωB97M-V's).", "of_which_eV": {"spin–orbit": -0.02}}, "adiabatic_electron_affinity": {"eV": {"ωB97M-V": 4.77, "PBE0-D3(BJ)": 4.4, "r²SCAN-D4": 4.12, "B2GP-PLYP-D3(BJ)": 4.2, "CCSD(T)": 4.52}, "agreement": "They agree on its sign, and span 0.65 eV (14% of ωB97M-V's).", "of_which_eV": {"zero-point": 0.01, "spin–orbit": -0.02}}, "anion's_vertical_detachment_energy": {"eV": {"ωB97M-V": 4.86, "PBE0-D3(BJ)": 4.48, "r²SCAN-D4": 4.13, "B2GP-PLYP-D3(BJ)": 4.22, "CCSD(T)": 4.53}, "agreement": "They agree on its sign, and span 0.73 eV (15% of ωB97M-V's).", "of_which_eV": {"spin–orbit": -0.02}}, "the_ion's_relaxation_from_the_neutral's_structure_in_ωB97M-V_eV": -0.22, "the_extra_electron's_orbital_in_the_relaxed_anion_in_ωB97M-V": {"percent_on": {"Mo 4d": 66, "Br 4p": 32}, "rms_radius_Å": 1.8, "without_that_electron_it_is_a": "singlet"}}, "breaking": {"a_threshold_is": "The least energy that an electron has to bring, for two parts at rest in their lowest forms. An ion can appear later than that, since no barrier or rate of breaking is calculated, and attachment happens only at the molecule's resonances, which aren't calculated either. A negative threshold means that the step gives out energy. To break a bond into neutrals or an ion pair, an electron usually has to excite the molecule first, which can take several eV more than the energy given. Only the breaks that are listed were calculated, and another, such as one within a ligand or the loss of H2 or HX, may need less.", "breaks": [{"parts": [{"species": "MoBr4", "name": "molybdenum tetrabromide", "spins": {"MoBr4": "triplet", "MoBr4⁺": "doublet", "MoBr4⁻": "quartet"}, "in_ωB97M-V_eV": {"adiabatic ionisation energy": 8.63, "adiabatic electron affinity": 3.06}}, {"species": "O", "name": "oxygen atom", "spins": {"O": "triplet", "O⁺": "quartet", "O⁻": "doublet"}, "in_ωB97M-V_eV": {"adiabatic ionisation energy": 13.79, "adiabatic electron affinity": 1.47}}], "thresholds": [{"bond dissociation energy at 0 K": "MoOBr4 → MoBr4 + O", "eV": {"ωB97M-V": 4.24, "PBE0-D3(BJ)": 4.37, "r²SCAN-D4": 4.87, "B2GP-PLYP-D3(BJ)": 4.99, "CCSD(T)": 4.72}, "agreement": "They agree on its sign, and span 0.75 eV (18% of ωB97M-V's).", "of_which_eV": {"zero-point": -0.1, "spin–orbit": 0.01}}, {"dissociative ionisation": "e⁻ + MoOBr4 → MoBr4⁺ + O + 2 e⁻", "eV": {"ωB97M-V": 12.87, "PBE0-D3(BJ)": 12.78, "r²SCAN-D4": 13.1, "B2GP-PLYP-D3(BJ)": 13.09, "CCSD(T)": 13.11}, "agreement": "They agree on its sign, and span 0.33 eV (3% of ωB97M-V's).", "of_which_eV": {"zero-point": -0.08, "spin–orbit": 0.0}, "dissociation_energy_of_MoOBr4⁺_into_these_in_ωB97M-V_eV": 3.68}, {"dissociative ionisation": "e⁻ + MoOBr4 → MoBr4 + O⁺ + 2 e⁻", "eV": {"ωB97M-V": 18.02, "PBE0-D3(BJ)": 18.2, "r²SCAN-D4": 18.56, "B2GP-PLYP-D3(BJ)": 18.64, "CCSD(T)": 18.23}, "agreement": "They agree on its sign, and span 0.62 eV (3% of ωB97M-V's).", "of_which_eV": {"zero-point": -0.1, "spin–orbit": 0.01}, "dissociation_energy_of_MoOBr4⁺_into_these_in_ωB97M-V_eV": 8.83}, {"dissociative attachment": "e⁻ + MoOBr4 → MoBr4⁻ + O", "eV": {"ωB97M-V": 1.18, "PBE0-D3(BJ)": 1.57, "r²SCAN-D4": 2.25, "B2GP-PLYP-D3(BJ)": 2.32, "CCSD(T)": 1.81}, "agreement": "They agree on its sign, and span 1.14 eV (97% of ωB97M-V's).", "of_which_eV": {"zero-point": -0.12, "spin–orbit": 0.02}, "dissociation_energy_of_MoOBr4⁻_into_these_in_ωB97M-V_eV": 5.95}, {"dissociative attachment": "e⁻ + MoOBr4 → MoBr4 + O⁻", "eV": {"ωB97M-V": 2.77, "PBE0-D3(BJ)": 3.0, "r²SCAN-D4": 3.38, "B2GP-PLYP-D3(BJ)": 3.62, "CCSD(T)": 3.33}, "agreement": "They agree on its sign, and span 0.85 eV (31% of ωB97M-V's).", "of_which_eV": {"zero-point": -0.1, "spin–orbit": 0.01}, "dissociation_energy_of_MoOBr4⁻_into_these_in_ωB97M-V_eV": 7.53}, {"ion pair": "e⁻ + MoOBr4 → MoBr4⁺ + O⁻ + e⁻", "eV": {"ωB97M-V": 11.4, "PBE0-D3(BJ)": 11.41, "r²SCAN-D4": 11.61, "B2GP-PLYP-D3(BJ)": 11.72, "CCSD(T)": 11.72}, "agreement": "They agree on its sign, and span 0.32 eV (3% of ωB97M-V's).", "of_which_eV": {"zero-point": -0.08, "spin–orbit": 0.0}}]}, {"parts": [{"species": "MoOBr3", "name": "tribromooxomolybdenum", "spins": {"MoOBr3": "doublet", "MoOBr3⁺": "singlet", "MoOBr3⁻": "triplet"}, "in_ωB97M-V_eV": {"adiabatic ionisation energy": 8.58, "adiabatic electron affinity": 3.38}}, {"species": "Br", "name": "bromine atom", "spins": {"Br": "doublet", "Br⁺": "triplet", "Br⁻": "singlet"}, "in_ωB97M-V_eV": {"adiabatic ionisation energy": 11.71, "adiabatic electron affinity": 3.23}}], "thresholds": [{"bond dissociation energy at 0 K": "MoOBr4 → MoOBr3 + Br", "eV": {"ωB97M-V": 1.04, "PBE0-D3(BJ)": 1.39, "r²SCAN-D4": 1.65, "B2GP-PLYP-D3(BJ)": 1.61, "CCSD(T)": 1.32}, "agreement": "They agree on its sign, and span 0.61 eV (59% of ωB97M-V's).", "of_which_eV": {"zero-point": -0.03, "spin–orbit": -0.14}}, {"dissociative ionisation": "e⁻ + MoOBr4 → MoOBr3⁺ + Br + 2 e⁻", "eV": {"ωB97M-V": 9.61, "PBE0-D3(BJ)": 9.72, "r²SCAN-D4": 9.76, "B2GP-PLYP-D3(BJ)": 9.63, "CCSD(T)": 9.63}, "agreement": "They agree on its sign, and span 0.15 eV (2% of ωB97M-V's).", "of_which_eV": {"zero-point": -0.01, "spin–orbit": -0.15}, "dissociation_energy_of_MoOBr4⁺_into_these_in_ωB97M-V_eV": 0.42}, {"dissociative ionisation": "e⁻ + MoOBr4 → MoOBr3 + Br⁺ + 2 e⁻", "eV": {"ωB97M-V": 12.75, "PBE0-D3(BJ)": 13.14, "r²SCAN-D4": 13.46, "B2GP-PLYP-D3(BJ)": 13.29, "CCSD(T)": 13.0}, "agreement": "They agree on its sign, and span 0.71 eV (6% of ωB97M-V's).", "of_which_eV": {"zero-point": -0.03, "spin–orbit": -0.19}, "dissociation_energy_of_MoOBr4⁺_into_these_in_ωB97M-V_eV": 3.55}, {"dissociative attachment": "e⁻ + MoOBr4 → MoOBr3⁻ + Br", "eV": {"ωB97M-V": -2.34, "PBE0-D3(BJ)": -1.74, "r²SCAN-D4": -1.27, "B2GP-PLYP-D3(BJ)": -1.35, "CCSD(T)": -1.87}, "agreement": "They agree on its sign, and span 1.07 eV (46% of ωB97M-V's).", "of_which_eV": {"zero-point": -0.05, "spin–orbit": -0.13}, "dissociation_energy_of_MoOBr4⁻_into_these_in_ωB97M-V_eV": 2.42}, {"dissociative attachment": "e⁻ + MoOBr4 → MoOBr3 + Br⁻", "eV": {"ωB97M-V": -2.19, "PBE0-D3(BJ)": -1.88, "r²SCAN-D4": -1.68, "B2GP-PLYP-D3(BJ)": -1.62, "CCSD(T)": -1.94}, "agreement": "They agree on its sign, and span 0.57 eV (26% of ωB97M-V's).", "of_which_eV": {"zero-point": -0.03, "spin–orbit": 0.02}, "dissociation_energy_of_MoOBr4⁻_into_these_in_ωB97M-V_eV": 2.57}, {"ion pair": "e⁻ + MoOBr4 → MoOBr3⁺ + Br⁻ + e⁻", "eV": {"ωB97M-V": 6.38, "PBE0-D3(BJ)": 6.46, "r²SCAN-D4": 6.43, "B2GP-PLYP-D3(BJ)": 6.4, "CCSD(T)": 6.37}, "agreement": "They agree on its sign, and span 0.09 eV (1% of ωB97M-V's).", "of_which_eV": {"zero-point": -0.01, "spin–orbit": 0.0}}]}], "notes": ["In ωB97M-V the lowest dissociative ionisation here is e⁻ + MoOBr4 → MoOBr3⁺ + Br + 2 e⁻, at 9.61 eV. It's the lowest in the other methods too.", "In ωB97M-V the lowest dissociative attachment here is e⁻ + MoOBr4 → MoOBr3⁻ + Br, at -2.34 eV. Another is lower in PBE0-D3(BJ), r²SCAN-D4, B2GP-PLYP-D3(BJ) and CCSD(T)."]}, "structures": [{"species": "MoOBr4", "spin": "singlet", "in_ωB97X-D3(BJ)": {"parts": [{"part": "Mo", "count": 1, "Hirshfeld_charge_e": 0.72}, {"part": "O", "count": 1, "distances_Å": {"Mo–O": 1.627}, "Hirshfeld_charge_e": -0.21}, {"part": "Br", "count": 4, "distances_Å": {"Mo–Br": 2.422}, "Hirshfeld_charge_e": -0.13}], "angles_degrees": {"Br–Mo–Br": [86, 87, 151, 152], "Br–Mo–O": [104]}, "zero_point_energy_eV": 0.197, "harmonic_wavenumbers_cm⁻¹": "26 87 87 136 145 182 234 237 274 314 315 1140", "atoms_Å": "Mo 0.000 0.000 0.000; O -1.097 -0.856 -0.843; Br 2.126 -1.005 -0.581; Br 0.617 1.806 -1.491; Br -1.318 1.637 1.205; Br 0.185 -1.186 2.104"}}, {"species": "MoOBr4⁺", "spin": "doublet", "⟨S²⟩_in_ωB97M-V": 0.76, "starts_relaxed": {"by the learned potential": 22, "by DFT": 10}, "in_ωB97X-D3(BJ)": {"parts": [{"part": "Mo", "count": 1, "Hirshfeld_charge_e": 0.74, "Hirshfeld_spin": 0.01}, {"part": "O", "count": 1, "distances_Å": {"Mo–O": 1.618}, "Hirshfeld_charge_e": -0.16, "Hirshfeld_spin": 0.0}, {"part": "Br", "count": 2, "distances_Å": {"Mo–Br": 2.515}, "Hirshfeld_charge_e": 0.13, "Hirshfeld_spin": 0.49}, {"part": "Br", "count": 2, "distances_Å": {"Mo–Br": 2.33}, "Hirshfeld_charge_e": 0.08, "Hirshfeld_spin": 0.0}], "angles_degrees": {"Br–Mo–Br": [65, 87, 88, 104, 143], "Br–Mo–O": [104, 106]}, "zero_point_energy_eV": 0.208, "harmonic_wavenumbers_cm⁻¹": "31 88 99 123 183 189 229 245 279 364 367 1163", "atoms_Å": "Mo 0.000 0.000 0.000; O -1.045 -0.924 -0.819; Br 2.182 -1.235 -0.198; Br 0.838 1.538 -1.537; Br -1.287 1.305 1.439; Br 0.613 -1.401 1.997"}}, {"species": "MoOBr4⁻", "spin": "doublet", "⟨S²⟩_in_ωB97M-V": 0.76, "starts_relaxed": {"by the learned potential": 22, "by DFT": 9}, "in_ωB97X-D3(BJ)": {"parts": [{"part": "Mo", "count": 1, "Hirshfeld_charge_e": 0.57, "Hirshfeld_spin": 0.86}, {"part": "O", "count": 1, "distances_Å": {"Mo–O": 1.633}, "Hirshfeld_charge_e": -0.29, "Hirshfeld_spin": -0.04}, {"part": "Br", "count": 4, "distances_Å": {"Mo–Br": 2.492}, "Hirshfeld_charge_e": -0.32, "Hirshfeld_spin": 0.05}], "angles_degrees": {"Br–Mo–Br": [86, 149], "Br–Mo–O": [105]}, "zero_point_energy_eV": 0.191, "harmonic_wavenumbers_cm⁻¹": "27 106 106 118 120 181 212 213 244 317 318 1119", "atoms_Å": "Mo 0.000 0.000 0.000; O -1.280 -0.260 -0.981; Br 1.824 -1.440 -0.900; Br 1.236 1.906 -1.023; Br -0.798 1.649 1.689; Br -0.202 -1.694 1.816"}}], "notes_on_the_results": {"doubts": ["ωB97M-V is 0.63 eV from CCSD(T) for e⁻ + MoOBr4 → MoBr4⁻ + O (and over 0.35 eV for 3 more thresholds), so the main value is unsure.", "CCSD(T) is unsure, since its triples move it by 1.29 eV for e⁻ + MoOBr4 → MoBr4⁻ + O (and over 0.6 eV for 4 more thresholds)."]}, "run_times": ["ωB97X-D3(BJ) relaxations of a neutral species, with its vibrations, and its single points in four functionals and with spin–orbit coupling, and its ions at that structure, its Hartree–Fock orbitals and its dipole in small fields, in PySCF, 3 runs (5 to 6 atoms): 810 to 1,843 s each on 8 vCPUs (AMD EPYC).", "CCSD(T) in a quadruple-zeta basis, in PySCF, 6 runs (6 atoms): 733 to 6,471 s each on 32 vCPUs (AMD EPYC).", "search over the ions' shapes, conformers and spins, with the learned potential OrbMol-v2, 3 runs (5 to 6 atoms): 23 to 30 s each on 4 vCPUs (AMD EPYC, Intel Xeon).", "ωB97X-D3(BJ) relaxations of a cation, with its vibrations, and its single points in four functionals and with spin–orbit coupling, in PySCF, 3 runs (5 to 6 atoms): 1,062 to 3,381 s each on 8 vCPUs (AMD EPYC, Intel Xeon).", "ωB97X-D3(BJ) relaxations of an anion, with its vibrations, and its single points in four functionals and with spin–orbit coupling, in PySCF, 3 runs (5 to 6 atoms): 2,859 to 3,826 s each on 8 vCPUs (AMD EPYC, Intel Xeon).", "CCSD(T) in a quadruple-zeta basis, in PySCF, 12 runs (5 atoms): 409 to 4,294 s each on 16 vCPUs (AMD EPYC, Intel Xeon).", "ωB97X-D3(BJ) relaxations of a neutral species, with its vibrations, and its single points in four functionals and with spin–orbit coupling, and its ions at that structure, its Hartree–Fock orbitals and its dipole in small fields, in PySCF, 2 runs (1 atoms): 18 to 36 s each on 4 vCPUs (AMD EPYC).", "CCSD(T) in a quadruple-zeta basis, in PySCF, 6 runs (1 atoms): 5 to 16 s each on 4 vCPUs (AMD EPYC).", "ωB97X-D3(BJ) relaxations of a cation, with its vibrations, and its single points in four functionals and with spin–orbit coupling, in PySCF, 2 runs (1 atoms): 7 to 17 s each on 4 vCPUs (AMD EPYC).", "ωB97X-D3(BJ) relaxations of an anion, with its vibrations, and its single points in four functionals and with spin–orbit coupling, in PySCF, 2 runs (1 atoms): 10 to 22 s each on 4 vCPUs (AMD EPYC)."]}